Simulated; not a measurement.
{"formula": "IrPt3Zn4", "space_group": "P4/mmm", "property": "Mössbauer parameters", "of": {"nucleus": "193Ir"}, "method": {"name": "r²SCAN", "program": "dft", "known_error": "These runs use's own PAW data, which differ from the ground state's."}, "notes": ["Spin–orbit coupling is left out, which can move the gradients at and beside Ir and Pt. In our tests it moved some heavy elements' by next to nothing, and Bi's in Bi₂Se₃ by over half."], "values": {"sites": {"Ir": {"isomer_shift_mm_per_s": -0.74, "quadrupole_splitting_mm_per_s": 1.8, "Vzz_1e21_V_per_m2": 11.6, "asymmetry": 0, "Vzz_axis": "along c"}}}, "structure": {"cell": {"a": 2.852, "c": 13.807}, "sites": [["Ir", "1a", 0, 0, 0], ["Pt", "1b", 0, 0, 0.5], ["Pt", "2g", 0, 0, 0.2482], ["Zn", "2h", 0.5, 0.5, 0.1215], ["Zn", "2h", 0.5, 0.5, 0.3734]], "relaxed_in": "r²SCAN", "starting_structure": "a calculated one from the Alexandria database"}, "ground_state": {"method": "r²SCAN", "program": "dft", "energy_above_hull_meV_per_atom": 28, "magnetic_order": "none"}, "notes_on_the_results": {"notes": ["The parameters are for atoms at rest. Velocities are for the γ ray of 73 keV. The splitting has the sign of eQVzz, for the ground level's tabulated quadrupole moment Q of +751 mb (Stone, IAEA, INDC(NDS)-0833, 2021).", "By Löwdin's projections in the DFT code, Ir's d orbitals hold 8.46 electrons, and dxy + dx²−y² − (dxz + dyz)/2 − dz² is −0.23, with z along the axis of Vzz. These counts move charge from anions to cations, so they compare only between sites with like neighbours, and to about 0.03 electron. A positive imbalance makes Vzz more positive, but uneven p orbitals, which aren't counted, often outweigh it.", "The isomer shift is against Ir metal, from the density at the nucleus by a straight line that is fitted to the measured shifts of 7 sites. So few sites make the known error itself unsure, and five of them are complex ions, which we calculated in salts of our own choice."]}, "run_times": {"this_property": ["r²SCAN single point with electric field gradients (8 atoms, 3,528 k-points): 1.9 min on 4 vCPUs (Intel Xeon).", "r²SCAN single point with electric field gradients on a coarser k-mesh as a check (8 atoms, 1,734 k-points): 40 s on 4 vCPUs (Intel Xeon).", "r²SCAN single point (8 atoms, 864 k-points): 34 s on 4 vCPUs (AMD EPYC).", "Together these used 13 vCPU-minutes."]}}